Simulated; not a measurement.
{"formula": "Pd2HfIn", "space_group": "Fm-3m", "property": "orbital make-up of the electronic states", "method": {"name": "r²SCAN, with Löwdin's projections of the states", "program": "our DFT code", "known_error": "In our tests on 61 crystals, our DFT code and VASP agreed within 0.05 eV on a centre and 1 point on a share nine times in ten, but another choice of orbitals often changes a share by 10 to 60% of itself, and typically moves a centre by 0.1 eV, or by 0.3 for an early metal's d and 0.7 for a metal's p."}, "notes": ["Our DFT code projects the states on free atoms' orbitals, made orthogonal by Löwdin's method, and our own script averages over energy, so counts and shares are approximate.", "A shell's centre is the mean energy of the middle 80% of its filled states, over all its element's atoms, and its marks are the means around their 10% and 90% points. Its count includes its share of the bonds, so a formally empty shell has one too.", "Energies are from the Fermi level, and states are counted down to −12 eV, or −17 for Hf 5d, In 5s and In 5p. A shell may have gaps between its marks, so its centre is a mean and needn't be a level. Weight in a distant band can pull a mark far out, and the centre too.", "Densities of states are of both spins, and are converged to about 5%, except beside narrow peaks and in dips. Those at the Fermi level are averaged over about 0.1 eV, so beside a steep edge they take in its tail.", "The rest of the states lies in shells that aren't named, such as most elements' outer s, or in no orbital, as between the atoms. Most metals' empty p shells aren't projected on, so their neighbours' counts and shares take in part of that weight.", "These states are calculated without spin–orbit coupling, which would split Hf 5d and In 5p."], "structure": {"cell": {"a": 6.546}, "sites": [["Pd", "8c", 0.25, 0.25, 0.25], ["Hf", "4a", 0, 0, 0], ["In", "4b", 0.5, 0.5, 0.5]], "relaxed_in": "r²SCAN", "starting_structure": "a calculated one from the Materials Cloud three-dimensional crystals database, as copied in the data set Massive Atomic Diversity"}, "values": {"filled_shells": {"Pd 4d": {"electrons_per_atom": 9.2, "centre_eV": -3.7, "lower_mark_eV": -4.9, "upper_mark_eV": -2.2}, "Hf 5d": {"electrons_per_atom": 2.8, "centre_eV": -2.94, "lower_mark_eV": -5.9, "upper_mark_eV": -0.4}, "In 5s": {"electrons_per_atom": 1.1, "centre_eV": -6.58, "lower_mark_eV": -8.3, "upper_mark_eV": -2.1}, "In 5p": {"electrons_per_atom": 2.5, "centre_eV": -3.21, "lower_mark_eV": -5.9, "upper_mark_eV": -0.5}}, "states_at_the_fermi_level_per_eV_per_atom": 0.55, "mean_states_per_eV_per_atom_in_ranges_from_the_fermi_level": {"−1.5 to 0 eV": 0.54, "−0.3 to 0 eV": 0.48, "0 to 0.3 eV": 0.55, "0 to 1.5 eV": 0.37}, "shares_at_the_fermi_level_percent": {"Hf 5d": 44, "Pd 4d": 28, "In 5p": 19, "In 5s": 1, "the rest": 8}, "states_at_the_fermi_level_per_eV_per_atom_of_its_element": {"Pd 4d": 0.3, "Hf 5d": 0.96, "In 5s": 0.026, "In 5p": 0.42}}, "ground_state": {"method": "r²SCAN", "program": "our DFT code", "energy_above_hull_meV_per_atom": 0, "magnetic_order": "none"}, "notes_on_the_results": {"notes": ["Within 1.5 eV of the Fermi level the density of states, per eV and atom and averaged over about 0.1 eV, is highest (0.97) at −1.15 eV. It stays above half of that from −1.28 to −0.43 eV. Within 1.5 eV of the Fermi level it is lowest (0.14) at −1.45 eV."]}, "run_times": {"this_property": ["Our DFT code, r²SCAN single point with density of states (4 atoms, 9×9×9 k-mesh, 17×17×17 k-mesh for the density of states): 10 s on 4 vCPUs (AMD EPYC)."]}}